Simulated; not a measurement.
{"formula": "Rb3Cd2SnF9", "space_group": "P-3m1", "property": "spin–orbit splittings at the band edges", "method": {"name": "r²SCAN with spin–orbit coupling", "program": "dft", "known_error": "In our tests on 11 semiconductors with no atom heavier than tellurium, r²SCAN's split-off energies were typically 5% under the measured ones (in Carrier and Wei, arXiv:cond-mat/0403409), while its gaps are usually too narrow, and its spin splittings have had only one test against measurement (Sakano et al., arXiv:1205.3005)."}, "notes": ["The bands, and so the gap, were made self-consistent with spin–orbit coupling, with no atom moved.", "The crystal has an inversion, which with time reversal keeps every level twofold, so no band's spins are split.", "The remaining notes are on the crystal's structure and ground state.", "The gap of a halide in r²SCAN is typically 25 to 35% too narrow, by our tests."], "structure": {"cell": {"a": 6.351, "c": 7.838}, "sites": [["Rb", "1a", 0, 0, 0], ["Rb", "2d", "1/3", "2/3", 0.3233], ["Cd", "2d", "1/3", "2/3", 0.8406], ["Sn", "1b", 0, 0, 0.5], ["F", "3e", 0.5, 0, 0], ["F", "6i", 0.1699, 0.8301, 0.6766]], "relaxed_in": "r²SCAN", "starting_structure": "a calculated one from the Alexandria database"}, "values": {"r²SCAN_gap_without_the_coupling_eV": 2.52, "r²SCAN_gap_with_the_coupling_eV": 2.51, "valence_top_at": "H", "conduction_bottom_at": "A", "valence_spin_splitting_meV": 0, "valence_spin_splitting_coefficient_α_eV_Å": 0, "conduction_spin_splitting_meV": 0, "conduction_spin_splitting_coefficient_α_eV_Å": 0}, "ground_state": {"method": "r²SCAN", "program": "dft", "energy_above_hull_meV_per_atom": 55, "magnetic_order": "none"}, "notes_on_the_results": {"notes": ["Without the coupling, neither edge is a threefold level that lies clear of the other bands, so no split-off energy is given."]}, "run_times": {"this_property": ["r²SCAN+SOC single point with band energies (15 atoms, 36 k-points, with a search for the band edges over many further k-points): 16 s on 16 vCPUs (Intel Xeon)."]}}